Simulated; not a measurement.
{"formula": "InN", "space_group": "P6_3mc", "property": "point defect", "of": {"defect": "C on N's site"}, "method": {"name": "r²SCAN supercell at one k-point, searched from several starting structures in PBEsol, corrected for its size, and set against HSE06's band edges, with the energies of the states that are stable or nearly so from a larger supercell of 140 atoms", "program": "VASP 6.6.1, with our DFT code for the band edges and the permittivity, and pydefect 0.10.1 for the correction", "known_error": "Twenty-four acceptors' levels were 0.26 eV from measured ones on average, and mostly too deep; formation energies were 0.5 eV off for Schottky and Frenkel pairs, nearly all in halides, and a like calculation of neutral oxygen vacancies was 0.8 eV off; those tests had no larger supercell and no host whose gap r²SCAN closes."}, "caution": "Some of these results are doubtful; see the notes after them.", "structure": {"cell": {"a": 3.548, "c": 5.722}, "sites": [["In", "2b", "1/3", "2/3", 0], ["N", "2b", "1/3", "2/3", 0.3794]], "relaxed_in": "r²SCAN", "starting_structure": "a measured one from the Crystallography Open Database"}, "values": {"host_band_gap_eV": 0.67, "stable_charges": [0], "further_charges_may_be_stable": true, "transition_levels": [], "formation_energy_with_fermi_level_at_valence_band_top_eV": {"+1": 3.24, "0": 3.17, "-1": 3.89}, "formation_energy_with_fermi_level_in_mid_gap_eV": 3.17, "growth_for_these_energies": {"chemical_potentials_from_elements_at_0_K_eV": {"C": 0.0, "N": -0.2}, "in_equilibrium_with": ["elemental C", "elemental In"]}, "unpaired_electrons": {"0": 1}}, "ground_state": {"method": "r²SCAN", "program": "our DFT code", "energy_above_hull_meV_per_atom": 0, "magnetic_order": "none"}, "notes_on_the_results": {"notes": ["Charges from +1 to −1 were calculated, in a supercell of 72 atoms whose images lie 10.6 Å apart. There, at one mean-value k-point, away from Γ, VASP relaxed ten defect structures with PBEsol, and then, with r²SCAN, the best at each charge that the defect held. A relaxation stops, often at its first step in the second functional, once it is predicted to gain under 4 meV more in the first or 8 meV in the second, and that gain is counted. One that runs out of steps may have up to 50 meV left. The size correction (after Kumagai and Oba) uses a static permittivity of 13.3 to 15.8 by axis, from our DFT code's perturbation theory with r²SCAN. That functional gives this crystal a direct gap of only 0.07 eV, so the permittivity is a rough one, from a coarse k-mesh that avoids the points of high symmetry.", "Aligned by the mean electrostatic potential, HSE06's valence-band top lies 0.47 eV below r²SCAN's, and its conduction-band bottom 0.12 eV above r²SCAN's, whose gap is 0.08 eV with the supercell's settings. Unless it is said below, a deep level stays put while those edges move, so its depth changes by that edge's shift.", "With r²SCAN, VASP also relaxed the states that are stable or nearly so in a larger supercell, of 140 atoms whose images lie 13.6 Å apart, and corrected them likewise. That changed their energies by +0.07 eV at +1, +0.09 eV at 0, +0.13 eV at 0 with the hole trapped and −0.05 eV at −1. The results include those changes, while the structures and any other state's energy are the first cell's. Counting from the valence-band top, the first cell alone gave no level in the gap.", "The defect is neutral at every Fermi level, with no level in the gap. No positive state was found to be stable in the gap (though the crossing (+1/0) lies only 0.06 eV inside the valence band). No negative state was found to be stable in the gap (though the crossing (0/−1) lies only 0.04 eV inside the conduction band).", "At a charge of 0, with one unpaired electron and 32% of the atoms' spin on one C, it has 4 In at 2.17 to 2.21 Å, where N had 4 In at 2.16 Å.", "By these energies the crystal can't form from N₂ at 1000 K and 1 bar (−1.03 eV for N), so the growth that needs the least of that gas is taken, whether or not it is the best.", "At a charge of +1, where it isn't stable, the last carriers may be the band's own, which only so small a cell holds near the defect. In our runs such a defect very seldom keeps an odd electron at every Fermi level, so another stable charge and its level may well have been missed. Only the nearest neighbours are listed, so longer bonds may be left out.", "The remaining notes are on the crystal's structure and ground state.", "In r²SCAN, a gap as narrow as this crystal's is often half the real one, or less."]}, "run_times": {"this_property": ["Our DFT code, r²SCAN single point, 2 runs (4 atoms): 3 s (196 k-points) and 9 s (4,332 k-points) on 4 vCPUs (AMD EPYC).", "Our DFT code, HSE06 single point with band energies, 2 runs (4 atoms, 320 k-points): 15 s (bands at 1 k-point) and 22 s (bands at 3 k-points) on 16 vCPUs (AMD EPYC).", "Our DFT code, r²SCAN single point with band energies (4 atoms, 320 k-points, bands at 4 k-points): 4 s on 4 vCPUs (AMD EPYC).", "Our DFT code, r²SCAN DFPT permittivity and Born charges with their ground state (4 atoms, 144 k-points): 38 s on 4 vCPUs (AMD EPYC).", "Our DFT code, r²SCAN DFPT Γ-point phonons with their ground state (4 atoms, 144 k-points): 2.7 min on 4 vCPUs (AMD EPYC).", "pydefect, finite-size charge corrections, 17 runs: 2 to 3 s each on 4 vCPUs, summing to 38 s.", "Its runs, timed or not, include those on the perfect crystal, and any on an element, but not those behind its hull of competing phases."]}}